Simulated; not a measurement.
{"subject": "A step of wet etching: the Sn–O bond of SnF₃–OSi(OH)₃, attacked in water by F⁻, with 3 further water molecules", "context": "The cluster is a free molecule that stands for one site of a silicate of Sn, with no lattice to hold it. A metal starts with at most four neighbours here, fewer than it has in many solids, and so may react far more easily than its film. Its levels include its uptake of water, which is taken to be fast, so they aren't like for like with a nonmetal's. It can take up only the case's own few waters, which it shares with any second metal, so it may still have too few. The etchant is met in ammonium fluoride and buffered HF. Clusters and etchants are crossed systematically, so this needn't be a workable etch, and one step's rate isn't a film's etch rate.", "cluster_smiles": "O[Si](O)(O)[O:2][Sn:1]([F])([F])[F]", "etchant_smiles": "[F-:3]", "numbered_atoms": "1 is the centre, 2 leaves it, and 3 or an atom like it attacks. Protons on N, O, S and halogens are free to move, so the names are of the starting forms.", "total_charge": -1, "method": {"search": "A learned potential (OrbMol-v2), with a correction for the solvent that we fitted to DFT, searched at random for the complexes, intermediates and saddles, with protons passing directly or by way of the other molecules. It kept only paths on which the named etchant breaks the named bond, though a water may bind the centre too, and which leave the cluster's other bonds whole. So an attack by another of the molecules, on another bond or on a capping group may be faster. It also left out structures with a further bridge to a metal, which can be much lower. Most of that search ran on a quicker network that we taught to copy the potential, which then refined the lowest. A second search tried more of the waters on each metal, and other ways of sharing them and their protons, at the minima and saddles of the likelier paths, and a third did so again at those that then seemed to decide the barrier. DFT converged those that seemed clearly lower, and ωB97M-V chose among them. B3LYP-D4 binds each of a metal's ligands about 10 kJ/mol more weakly than ωB97M-V. That, and its liking for H₃O⁺, were then allowed for in choosing those forms, the paths and the side wells. All structures are closed shells, so no path by way of radicals, or of the solid's own electrons and holes, was searched.", "structures_and_vibrations": "B3LYP-D4 in PySCF, in a C-PCM continuum of water with SMD's radii (but at least 2 Å for metals), then converged the lowest candidates, followed each saddle downhill to both its ends by relaxations in short steps, and gave the vibrations, by differences of its forces. Its basis is def2-SVP on H to F, and def2-TZVP on heavier atoms without the main groups' f functions, with diffuse functions on N, chalcogens and halogens. Every structure, vibration and energy here is from DFT or beyond. ", "energies": "Final energies are single points by PySCF, in the def2-TZVPD basis with density fitting, in SMD's continuum of water at 25 °C, with SMD18's radii for Br and I and at least 2 Å for each metal. Elements past Kr have def2's scalar-relativistic core potentials, and there is no other relativity, no spin–orbit coupling and no counterpoise correction. The second continuum is C-PCM, with 1.2 times the van der Waals radii (1.32 Å for H, and at least 2.4 Å for metals) and no surface tensions. The values in a vacuum are on the same structures. There most ions with two or more negative charges don't bind their last electrons, which only the basis holds in. CCSD(T) is a composite estimate of its basis limit in a vacuum, with ωB97M-V's solvation energy added: Hartree–Fock in quadruple zeta, MP2's correlation extrapolated from triple and quadruple zeta (both by PySCF), and Psi4's DLPNO-CCSD(T) less its local MP2 in triple zeta, with its normal cut-offs, but for a tight one on pairs and looser ones on triples. The bases are jun-cc-pV(n+d)Z for H, B to F and Al to Cl, cc-pwCVnZ for the d block, and aug-cc-pwCVnZ less its highest diffuse shell for the heavier p block, with core potentials from Cu on. The d block's outer cores and the heavier p block's d shells are correlated, and other cores are frozen. On 14 small reactions of ours, the local approximation was 0.014 eV (0.6% of their mean size) from canonical CCSD(T) on average, and at most 0.04 eV (3%), and bound every complex a little too weakly.", "charges_and_bond_orders": "Charges, Wiberg's bond orders (both in intrinsic atomic orbitals) and frontier levels are ωB97M-V's in SMD. Atoms are numbered by their lines in that point's own structure, and angles are in degrees.", "free_energies": "A free energy adds to each method's energy the zero-point and thermal terms of a rigid rotor and harmonic oscillator, with Grimme's free-rotor entropy for soft modes, at 1 mol/L. Each state is the lowest arrangement that was found for it, with no symmetry number or entropy of conformers, so values are for one bond. Changes of conformer and of hydrogen bonds, the moves of protons away from an intermediate's centre or within the reactants' and products' complexes, and a metal's uptake of water are all taken to be fast.", "barriers_and_rates": "The barrier is the largest rise in free energy along the path, from the separate reactants, their complex, or any intermediate that is reached before that rise's top. B3LYP-D4, with estimated thermal terms, judges which minima off the path are so reached. But where such a minimum seemed deep enough to raise the barrier, and its way in lay within about 30 kJ/mol of that top, ωB97M-V at 25 °C settles it for all methods. Every method's barrier is along the path that is lowest by ωB97M-V, which needn't be its own lowest. Rates are Eyring's, with no tunnelling or recrossing. The continuum is that of pure water at 25 °C at every temperature, which is a rough stand-in for a hot or concentrated bath, and its own entropy is counted in the energy. Bringing molecules together costs a gas's entropy here, so a barrier from the separate reactants probably grows too fast with temperature, by roughly 15 kJ/mol in 100 K, and these rates give no reliable activation energy."}, "known_errors": "These calculations missed their check against measurements, in every method. On 31 measured rates of molecules in water, ωB97M-V's barriers are 13 kJ/mol (17%) off on average, which is over a hundredfold in rate. It orders 49 of 53 clearly different pairs of molecules' rates rightly, but its differences are about as far off as the measured ones are large. Against 19 etch rates of Si, Ge and their compounds, each taken as one site's barrier, it's 27 kJ/mol (30%) off, and orders only 16 of 21 clear pairs rightly, so it doesn't predict selectivities. Its 22 activation energies are 30 kJ/mol (51%) too low on average. No molecule tested an oxidation, fluoride's attack on Si, or any bond of Si or Ge but Si–O, and nothing tested HfO₂, ZrO₂, a low-k film or any III–V compound but AlN. For metals, ωB97M-V's barriers are 15 kJ/mol (29%) too low on average for eight exchanges on dissolved Al and Ga. Against nine etch rates of metals' oxides they are 44 (54%) too low, and order only 8 of 14 clear pairs rightly. In our own tests, three new searches in place of the one, with an earlier and less thorough way of following them up, moved 102 barriers by 4 kJ/mol (6%) on average, 13 of them by over 10, and by at most 26. Converging and vibrating the structures again in a triple-zeta basis on every atom moved 21 smaller cases' barriers by 1.2 kJ/mol (1.4%) on average, and by at most 4. The forces leave out the grid's response. Adding it, on a finer grid, moved 34 structures' free energies by 0.3 kJ/mol on average (0.4% of a typical barrier), and by at most 3.", "separate_reactants": {"about": "The zero of every level is the cluster alone at 1 mol/L, and the etchant together with its waters at 1 mol/L, each in the continuum. Its metal has taken up no more water there, so the other levels include any that it then binds.", "cluster": {"centre": "Sn6", "centre's_charge": 2.27, "centre's_neighbours": [{"atoms": "Sn6–O5", "group": "O(Si), which leaves", "length_ang": 1.927, "bond_order": 0.73, "charge": -1.01, "hydrogen_bonds_accepted": 0}, {"atoms": "Sn6–F7", "group": "F", "length_ang": 1.927, "bond_order": 0.61, "charge": -0.6, "hydrogen_bonds_accepted": 0, "angle_from_the_leaving_atom": 110}, {"atoms": "Sn6–F8", "group": "F", "length_ang": 1.931, "bond_order": 0.6, "charge": -0.6, "hydrogen_bonds_accepted": 0, "angle_from_the_leaving_atom": 113}, {"atoms": "Sn6–F9", "group": "F", "length_ang": 1.93, "bond_order": 0.6, "charge": -0.6, "hydrogen_bonds_accepted": 0, "angle_from_the_leaving_atom": 115}], "highest_filled_eV": -11.766, "lowest_empty_eV": -1.07}, "etchant_with_its_waters": {"molecules": "F⁻ + 3 H₂O", "highest_filled_eV": -11.043, "imaginary_modes_counted_as_real_per_cm": ["44i"]}}, "mechanism": "binding first: the metal takes a new group, beside its waters or in place of one, and the bond breaks afterwards", "lowest_path_found": [{"point": "the reactants' complex", "molecules": "SiSnH₇O₆F₃ + F⁻ + H₂O", "free_energy_at_25_C_kJ_per_mol": {"ωB97M-V": -147.2, "PBE0-D3(BJ)": -140.7, "r²SCAN-D4": -162.5, "LC-ωPBE-D3(BJ)": -141.6, "ωB97M-V in C-PCM": -164.5}, "energy_without_thermal_terms_by_ωB97M-V_kJ_per_mol": -234.7, "centre": "Sn6", "centre's_charge": 2.1, "centre's_neighbours": [{"atoms": "Sn6–O5", "group": "O(Si), which leaves", "length_ang": 1.998, "bond_order": 0.56, "charge": -1.05, "hydrogen_bonds_accepted": 0}, {"atoms": "Sn6–F7", "group": "F", "length_ang": 1.988, "bond_order": 0.49, "charge": -0.66, "hydrogen_bonds_accepted": 0, "angle_from_the_leaving_atom": 173}, {"atoms": "Sn6–F8", "group": "F", "length_ang": 1.986, "bond_order": 0.5, "charge": -0.67, "hydrogen_bonds_accepted": 0, "angle_from_the_leaving_atom": 95}, {"atoms": "Sn6–F9", "group": "F", "length_ang": 2.014, "bond_order": 0.45, "charge": -0.65, "hydrogen_bonds_accepted": 1, "angle_from_the_leaving_atom": 92}, {"atoms": "Sn6–O11", "group": "OH₂", "length_ang": 2.143, "bond_order": 0.38, "charge": -0.74, "hydrogen_bonds_accepted": 0, "angle_from_the_leaving_atom": 89}, {"atoms": "Sn6–O13", "group": "OH₂", "length_ang": 2.141, "bond_order": 0.38, "charge": -0.73, "hydrogen_bonds_accepted": 0, "angle_from_the_leaving_atom": 87}]}, {"point": "saddle 1", "what": "Between the two ends of its descents, Sn6–F10 forms, H18 moves from O13 to O12 and H21 moves from F10 to O13.", "unstable_mode_per_cm": "96i", "that_mode_mostly_changes": ["Sn6–F10"], "free_energy_at_25_C_kJ_per_mol": {"ωB97M-V": -90.3, "PBE0-D3(BJ)": -88.1, "r²SCAN-D4": -106.7, "LC-ωPBE-D3(BJ)": -82.6, "ωB97M-V in C-PCM": -108.0}, "energy_without_thermal_terms_by_ωB97M-V_kJ_per_mol": -171.7, "centre": "Sn6", "centre's_charge": 2.09, "centre's_neighbours": [{"atoms": "Sn6–O5", "group": "O(Si), which leaves", "length_ang": 1.979, "bond_order": 0.62, "charge": -1.03, "hydrogen_bonds_accepted": 0}, {"atoms": "Sn6–F7", "group": "F", "length_ang": 2.041, "bond_order": 0.41, "charge": -0.63, "hydrogen_bonds_accepted": 2, "angle_from_the_leaving_atom": 88}, {"atoms": "Sn6–F8", "group": "F", "length_ang": 1.968, "bond_order": 0.53, "charge": -0.65, "hydrogen_bonds_accepted": 0, "angle_from_the_leaving_atom": 105}, {"atoms": "Sn6–F9", "group": "F", "length_ang": 1.995, "bond_order": 0.49, "charge": -0.67, "hydrogen_bonds_accepted": 0, "angle_from_the_leaving_atom": 91}, {"atoms": "Sn6–F10", "group": "F", "length_ang": 3.118, "bond_order": 0.05, "charge": -0.6, "hydrogen_bonds_accepted": 2, "angle_from_the_leaving_atom": 71}, {"atoms": "Sn6–O12", "group": "OH", "length_ang": 1.998, "bond_order": 0.65, "charge": -0.88, "hydrogen_bonds_accepted": 1, "angle_from_the_leaving_atom": 146}], "other_changing_bonds": [{"atoms": "F10–H21", "length_ang": 1.147, "bond_order": 0.4}, {"atoms": "O13–H21", "length_ang": 1.204, "bond_order": 0.42}]}, {"point": "intermediate 1", "what": "an intermediate with the bond whole, and a new group other than water on the metal", "molecules": "SiSnH₅O₅F₄⁻ + 2 H₂O", "free_energy_at_25_C_kJ_per_mol": {"ωB97M-V": -168.0, "PBE0-D3(BJ)": -156.8, "r²SCAN-D4": -177.7, "LC-ωPBE-D3(BJ)": -158.1, "ωB97M-V in C-PCM": -187.9}, "energy_without_thermal_terms_by_ωB97M-V_kJ_per_mol": -255.8, "centre": "Sn6", "centre's_charge": 2.11, "centre's_neighbours": [{"atoms": "Sn6–O5", "group": "O(Si), which leaves", "length_ang": 2.004, "bond_order": 0.55, "charge": -1.06, "hydrogen_bonds_accepted": 0}, {"atoms": "Sn6–F7", "group": "F", "length_ang": 1.99, "bond_order": 0.49, "charge": -0.67, "hydrogen_bonds_accepted": 0, "angle_from_the_leaving_atom": 95}, {"atoms": "Sn6–F8", "group": "F", "length_ang": 2.015, "bond_order": 0.44, "charge": -0.64, "hydrogen_bonds_accepted": 1, "angle_from_the_leaving_atom": 91}, {"atoms": "Sn6–F9", "group": "F", "length_ang": 1.991, "bond_order": 0.49, "charge": -0.67, "hydrogen_bonds_accepted": 0, "angle_from_the_leaving_atom": 173}, {"atoms": "Sn6–F10", "group": "F", "length_ang": 2.022, "bond_order": 0.44, "charge": -0.65, "hydrogen_bonds_accepted": 1, "angle_from_the_leaving_atom": 91}, {"atoms": "Sn6–O12", "group": "OH₂", "length_ang": 2.175, "bond_order": 0.35, "charge": -0.72, "hydrogen_bonds_accepted": 0, "angle_from_the_leaving_atom": 89}]}, {"point": "saddle 2", "what": "Between the two ends of its descents, H19 moves from O13 to O5.", "unstable_mode_per_cm": "474i", "that_mode_mostly_changes": ["O5–H19", "O13–H19"], "free_energy_at_25_C_kJ_per_mol": {"ωB97M-V": -133.4, "PBE0-D3(BJ)": -126.7, "r²SCAN-D4": -152.6, "LC-ωPBE-D3(BJ)": -124.2, "ωB97M-V in C-PCM": -152.8}, "energy_without_thermal_terms_by_ωB97M-V_kJ_per_mol": -218.9, "centre": "Sn6", "centre's_charge": 2.09, "centre's_neighbours": [{"atoms": "Sn6–O5", "group": "O(Si), which leaves", "length_ang": 2.133, "bond_order": 0.39, "charge": -0.96, "hydrogen_bonds_accepted": 1}, {"atoms": "Sn6–F7", "group": "F", "length_ang": 2.001, "bond_order": 0.47, "charge": -0.68, "hydrogen_bonds_accepted": 0, "angle_from_the_leaving_atom": 90}, {"atoms": "Sn6–F8", "group": "F", "length_ang": 2.021, "bond_order": 0.45, "charge": -0.66, "hydrogen_bonds_accepted": 1, "angle_from_the_leaving_atom": 86}, {"atoms": "Sn6–F9", "group": "F", "length_ang": 2.001, "bond_order": 0.48, "charge": -0.68, "hydrogen_bonds_accepted": 0, "angle_from_the_leaving_atom": 174}, {"atoms": "Sn6–F10", "group": "F", "length_ang": 2.029, "bond_order": 0.43, "charge": -0.65, "hydrogen_bonds_accepted": 1, "angle_from_the_leaving_atom": 87}, {"atoms": "Sn6–O12", "group": "OH", "length_ang": 2.034, "bond_order": 0.56, "charge": -0.91, "hydrogen_bonds_accepted": 1, "angle_from_the_leaving_atom": 92}], "other_changing_bonds": [{"atoms": "O5–H19", "length_ang": 1.254, "bond_order": 0.37}, {"atoms": "O13–H19", "length_ang": 1.175, "bond_order": 0.45}]}, {"point": "intermediate 2", "what": "an intermediate with the bond whole, and a new group other than water on the metal", "molecules": "SiSnH₅O₅F₄⁻ + 2 H₂O", "free_energy_at_25_C_kJ_per_mol": {"ωB97M-V": -142.6, "PBE0-D3(BJ)": -134.2, "r²SCAN-D4": -156.2, "LC-ωPBE-D3(BJ)": -133.4, "ωB97M-V in C-PCM": -166.5}, "energy_without_thermal_terms_by_ωB97M-V_kJ_per_mol": -228.6, "centre": "Sn6", "centre's_charge": 2.1, "centre's_neighbours": [{"atoms": "Sn6–O5", "group": "OH(Si), which leaves", "length_ang": 2.199, "bond_order": 0.32, "charge": -0.88, "hydrogen_bonds_accepted": 0}, {"atoms": "Sn6–F7", "group": "F", "length_ang": 1.996, "bond_order": 0.48, "charge": -0.67, "hydrogen_bonds_accepted": 0, "angle_from_the_leaving_atom": 88}, {"atoms": "Sn6–F8", "group": "F", "length_ang": 2.008, "bond_order": 0.46, "charge": -0.65, "hydrogen_bonds_accepted": 1, "angle_from_the_leaving_atom": 85}, {"atoms": "Sn6–F9", "group": "F", "length_ang": 1.993, "bond_order": 0.49, "charge": -0.67, "hydrogen_bonds_accepted": 0, "angle_from_the_leaving_atom": 175}, {"atoms": "Sn6–F10", "group": "F", "length_ang": 2.015, "bond_order": 0.44, "charge": -0.64, "hydrogen_bonds_accepted": 1, "angle_from_the_leaving_atom": 87}, {"atoms": "Sn6–O12", "group": "OH", "length_ang": 2.026, "bond_order": 0.57, "charge": -0.9, "hydrogen_bonds_accepted": 1, "angle_from_the_leaving_atom": 89}]}, {"point": "held point 1", "what": "No clearly lower saddle was found for this part, in which Sn6–O5 breaks. So B3LYP-D4 held that bond at a series of lengths, and relaxed each structure from its neighbour, starting from an arrangement that the learned potential had searched for. This is that scan's highest point.", "scan's_lengths_ang": [2.2, 2.25, 2.4, 2.56, 2.72, 2.88, 3.05, 3.21, 3.38, 3.54, 3.7], "scan's_B3LYP-D4_energies_above_a_minimum_with_the_bond_whole_kJ_per_mol": [-0.2, 0.5, 6.4, 15.7, 25.1, 33.2, 39.7, 44.3, 46.9, 48.0, 48.0], "free_energy_at_25_C_kJ_per_mol": {"ωB97M-V": -97.5, "PBE0-D3(BJ)": -94.1, "r²SCAN-D4": -108.7, "LC-ωPBE-D3(BJ)": -87.7, "ωB97M-V in C-PCM": -115.5}, "energy_without_thermal_terms_by_ωB97M-V_kJ_per_mol": -182.5, "centre": "Sn6", "centre's_charge": 2.16, "centre's_neighbours": [{"atoms": "Sn6–O5", "group": "OH(Si), which leaves", "length_ang": 3.701, "bond_order": 0, "charge": -0.94, "hydrogen_bonds_accepted": 0}, {"atoms": "Sn6–F7", "group": "F", "length_ang": 1.988, "bond_order": 0.5, "charge": -0.66, "hydrogen_bonds_accepted": 0, "angle_from_the_leaving_atom": 95}, {"atoms": "Sn6–F8", "group": "F", "length_ang": 1.973, "bond_order": 0.51, "charge": -0.61, "hydrogen_bonds_accepted": 1, "angle_from_the_leaving_atom": 69}, {"atoms": "Sn6–F9", "group": "F", "length_ang": 1.959, "bond_order": 0.54, "charge": -0.64, "hydrogen_bonds_accepted": 0, "angle_from_the_leaving_atom": 170}, {"atoms": "Sn6–F10", "group": "F", "length_ang": 2.001, "bond_order": 0.47, "charge": -0.63, "hydrogen_bonds_accepted": 1, "angle_from_the_leaving_atom": 80}, {"atoms": "Sn6–O12", "group": "OH", "length_ang": 1.985, "bond_order": 0.66, "charge": -0.87, "hydrogen_bonds_accepted": 1, "angle_from_the_leaving_atom": 68}]}, {"point": "the products' complex", "molecules": "SnH₃O₂F₄⁻ + SiH₄O₄ + H₂O", "free_energy_at_25_C_kJ_per_mol": {"ωB97M-V": -151.5, "PBE0-D3(BJ)": -141.6, "r²SCAN-D4": -163.2, "LC-ωPBE-D3(BJ)": -140.8, "ωB97M-V in C-PCM": -172.9}, "energy_without_thermal_terms_by_ωB97M-V_kJ_per_mol": -238.3, "centre": "Sn6", "centre's_charge": 2.1, "centre's_neighbours": [{"atoms": "Sn6–O5", "group": "OH(Si), which leaves", "length_ang": 4.284, "bond_order": 0, "charge": -0.94, "hydrogen_bonds_accepted": 0}, {"atoms": "Sn6–F7", "group": "F", "length_ang": 2.022, "bond_order": 0.44, "charge": -0.66, "hydrogen_bonds_accepted": 1}, {"atoms": "Sn6–F8", "group": "F", "length_ang": 2.027, "bond_order": 0.43, "charge": -0.65, "hydrogen_bonds_accepted": 1}, {"atoms": "Sn6–F9", "group": "F", "length_ang": 1.991, "bond_order": 0.49, "charge": -0.67, "hydrogen_bonds_accepted": 0}, {"atoms": "Sn6–F10", "group": "F", "length_ang": 1.996, "bond_order": 0.49, "charge": -0.67, "hydrogen_bonds_accepted": 0}, {"atoms": "Sn6–O12", "group": "OH₂", "length_ang": 2.163, "bond_order": 0.37, "charge": -0.73, "hydrogen_bonds_accepted": 0}, {"atoms": "Sn6–O13", "group": "OH", "length_ang": 2.028, "bond_order": 0.57, "charge": -0.9, "hydrogen_bonds_accepted": 1}]}], "barrier": {"at_25_C_kJ_per_mol": {"ωB97M-V": 70.5, "PBE0-D3(BJ)": 62.7, "r²SCAN-D4": 69.0, "LC-ωPBE-D3(BJ)": 70.3, "ωB97M-V in C-PCM": 72.4}, "range_over_the_methods_kJ_per_mol": 9.7, "that_range_as_percent_of_ωB97M-V's_barrier": 14, "by_ωB97M-V_it_runs": "from intermediate 1 to held point 1", "its_parts_by_ωB97M-V_kJ_per_mol": {"energy_in_a_vacuum": 4.1, "the_continuum": 69.2, "zero_point_energy": -3.4, "thermal_enthalpy": -0.6, "minus_T_times_entropy": 1.2}, "the_same_rise_by_the_structures'_B3LYP-D4_kJ_per_mol": 68.6}, "rates": [{"celsius": 25, "barrier_by_ωB97M-V_kJ_per_mol": 70.5, "log10_of_the_rate_per_second_with_1_mol_per_L_of_etchant": {"ωB97M-V": 0.4, "PBE0-D3(BJ)": 1.8, "r²SCAN-D4": 0.7, "LC-ωPBE-D3(BJ)": 0.5, "ωB97M-V in C-PCM": 0.1}}, {"celsius": 80, "barrier_by_ωB97M-V_kJ_per_mol": 71.0, "log10_of_the_rate_per_second_with_1_mol_per_L_of_etchant": {"ωB97M-V": 2.4, "PBE0-D3(BJ)": 3.5, "r²SCAN-D4": 2.6, "LC-ωPBE-D3(BJ)": 2.4, "ωB97M-V in C-PCM": 2.1}}], "net_reaction": {"about": "That bond's reaction with the neutral reagent, between separate molecules in the continuum with no explicit water, each at 1 mol/L but for water, which is pure. Against eight measured equilibria, ωB97M-V's net reactions are 28 kJ/mol (109%) too favourable for the four in which HF replaces a borate's OH, and 6 (47%) off on average for the rest. Against the NBS tables (Wagman et al., J. Phys. Chem. Ref. Data 11, Suppl. 2, 1982), ωB97M-V in SMD hydrates a lone HF 14 kJ/mol (43%) too weakly, and a water 4 kJ/mol (16%) too strongly, which by itself makes the side with HF too high.", "smiles": "F + O[Si](O)(O)[O][Sn]([F])([F])[F] >> O[Si](O)(O)O + [F][Sn]([F])([F])[F]", "free_energy_at_25_C_kJ_per_mol": {"ωB97M-V": -12.9, "PBE0-D3(BJ)": -12.0, "r²SCAN-D4": -16.4, "LC-ωPBE-D3(BJ)": -12.3, "CCSD(T)": -9.1, "ωB97M-V in C-PCM": -2.1}, "energy_without_thermal_terms_by_ωB97M-V_kJ_per_mol": -1.9}, "other_saddles_or_held_points": {"about": "These are the structures' own B3LYP-D4 energies, with no thermal terms, above the reactants' complex. None is on the paths above.", "list": [{"between": ["the reactants' complex", "intermediate 2"], "is_a_saddle": true, "energy_kJ_per_mol": 68.1, "changing_bonds_ang": ["Sn–F 3.24", "F–H 1.00", "O–H 1.45"]}]}, "starts_in_the_search": 11271, "doubts": ["Some of these results are doubtful; see the notes after them."], "series": ["MF₃–OSi(OH)₃, in which what changes is the element M", "SnF₃–OSi(OH)₃ with each etchant"], "structures_ang": {"the separate cluster": ["O 0.607 0.539 -1.526", "Si -0.114 1.095 -0.174", "O 0.739 2.201 0.667", "O -1.532 1.784 -0.575", "O -0.322 -0.248 0.753", "Sn -0.023 -2.138 0.524", "F -0.833 -3.117 1.972", "F 1.844 -2.628 0.525", "F -0.765 -2.884 -1.095", "H 0.845 1.141 -2.247", "H 1.567 1.939 1.098", "H -2.012 2.315 0.078"], "the reactants' complex": ["O -1.057 0.238 2.440", "Si -1.735 0.787 1.060", "O -2.321 2.262 1.489", "O -3.001 -0.154 0.579", "O -0.643 0.874 -0.135", "Sn -0.123 -0.281 -1.680", "F 0.568 -1.503 -3.087", "F -0.511 1.105 -3.049", "F -1.973 -1.064 -1.826", "F 1.057 -1.200 1.911", "O 0.357 -1.860 -0.313", "O 2.664 0.598 0.939", "O 1.852 0.518 -1.467", "H -0.248 -0.330 2.322", "H 2.539 0.095 -2.010", "H -2.873 -0.600 -0.282", "H 0.691 -1.605 0.658", "H 0.943 -2.549 -0.669", "H 2.206 0.568 -0.491", "H -2.924 2.699 0.870", "H 2.072 -0.058 1.402", "H 2.463 1.460 1.336"], "saddle 1": ["O 0.203 0.831 -2.256", "Si -1.216 0.079 -1.962", "O -2.293 1.063 -1.200", "O -1.850 -0.259 -3.433", "O -0.955 -1.278 -1.098", "Sn -0.439 -1.623 0.781", "F -1.118 0.243 1.251", "F -2.022 -2.457 1.601", "F 0.373 -3.370 0.262", "F 1.985 -0.363 -0.721", "O 0.420 2.482 1.286", "O 0.928 -1.336 2.209", "O 2.403 0.714 1.321", "H 0.965 0.462 -1.745", "H -2.181 1.091 -0.233", "H -2.780 -0.526 -3.481", "H -0.231 1.748 1.257", "H 1.959 0.021 1.883", "H 1.500 -2.120 2.283", "H 0.348 2.915 0.421", "H 2.244 0.200 0.244", "H 1.758 1.483 1.330"], "intermediate 1": ["O 0.221 1.455 3.232", "Si -0.348 0.486 2.031", "O -1.667 1.232 1.404", "O -0.752 -0.917 2.787", "O 0.745 0.206 0.871", "Sn 1.404 -1.382 -0.158", "F 3.249 -1.314 0.582", "F 1.923 -0.191 -1.698", "F 1.848 -2.971 -1.272", "F 0.774 -2.630 1.304", "O 0.387 1.953 -2.280", "O -0.581 -1.579 -1.025", "O -1.763 0.711 -1.292", "H 0.300 2.402 3.045", "H -1.824 1.082 0.441", "H -0.298 -1.707 2.426", "H 1.019 1.229 -2.072", "H 0.666 2.698 -1.726", "H -0.624 -2.105 -1.841", "H -2.544 0.788 -1.861", "H -1.044 1.267 -1.706", "H -1.090 -0.713 -1.191"], "saddle 2": ["O -0.395 -1.657 -1.854", "Si -1.008 -0.163 -1.590", "O -2.591 -0.204 -2.008", "O -0.338 1.006 -2.495", "O -0.781 0.190 0.011", "Sn 0.446 1.629 0.998", "F -1.162 2.765 1.355", "F 0.049 0.582 2.680", "F 1.618 2.832 2.084", "F 2.002 0.368 0.675", "O 1.431 -2.206 0.174", "O 0.880 2.552 -0.762", "O -0.766 -1.678 1.551", "H 0.332 -1.951 -1.258", "H -3.117 -0.975 -1.746", "H 0.175 1.687 -1.967", "H 1.814 -1.315 0.355", "H 2.159 -2.843 0.235", "H -0.867 -0.798 0.779", "H 0.538 3.461 -0.771", "H 0.065 -2.120 1.215", "H -0.485 -1.162 2.340"], "intermediate 2": ["O -0.325 -1.982 -1.708", "Si -0.757 -0.425 -1.623", "O -2.325 -0.425 -2.077", "O 0.154 0.587 -2.500", "O -0.614 0.110 -0.035", "Sn 0.799 1.457 0.976", "F -0.744 2.662 1.359", "F 0.341 0.408 2.626", "F 2.076 2.573 2.021", "F 2.211 0.076 0.581", "O 1.876 -2.464 -0.265", "O 1.205 2.298 -0.821", "O -1.780 -1.106 1.881", "H 0.496 -2.241 -1.204", "H -2.762 0.427 -2.230", "H 0.608 1.320 -1.986", "H 2.046 -1.573 0.116", "H 1.687 -3.032 0.498", "H -1.165 -0.402 0.668", "H 0.797 3.177 -0.895", "H -1.166 -0.687 2.519", "H -2.659 -0.756 2.099"], "held point 1": ["O -0.460 -1.839 -1.787", "Si -0.334 -0.245 -2.130", "O -0.894 -0.041 -3.661", "O 1.205 0.289 -2.205", "O -1.155 0.651 -1.036", "Sn 1.174 1.585 1.684", "F 0.656 3.504 1.723", "F -0.612 1.165 2.413", "F 2.367 1.768 3.227", "F 1.510 -0.386 1.599", "O -0.146 -2.381 0.853", "O 2.029 1.751 -0.100", "O -2.276 -0.594 1.083", "H -0.320 -2.121 -0.848", "H -1.751 -0.433 -3.884", "H 1.534 0.805 -1.425", "H 0.524 -1.742 1.185", "H 0.101 -3.248 1.208", "H -1.634 0.187 -0.299", "H 2.011 2.677 -0.400", "H -1.681 -1.374 1.090", "H -1.847 0.021 1.710"], "the products' complex": ["O -0.044 0.968 -1.966", "Si 0.756 2.198 -1.184", "O -0.084 2.446 0.180", "O 0.832 3.559 -2.079", "O 2.317 1.781 -0.952", "Sn 0.602 -1.419 1.321", "F -1.004 -2.398 2.063", "F 2.164 -0.552 0.362", "F 1.289 -3.176 0.685", "F 1.628 -1.601 3.024", "O -2.916 -1.937 0.167", "O -0.466 -1.288 -0.555", "O -0.184 0.384 1.816", "H -0.365 -0.449 -1.083", "H -0.147 1.678 0.826", "H 0.009 4.015 -2.311", "H -2.497 -2.264 0.991", "H 0.302 0.676 -2.825", "H 2.428 0.929 -0.470", "H -1.447 -1.481 -0.447", "H -3.283 -2.725 -0.263", "H 0.110 0.658 2.700"]}, "notes_on_the_results": {"doubts": ["The highest point of the climb is held point 1, and no saddle, so the barrier is only a rough one."]}, "run_times": ["search by a learned potential (OrbMol-v2) plus a model of solvation, 7 runs (10 to 22 atoms): 97 to 1,237 s each on 16 vCPUs (AMD EPYC, Intel Xeon).", "convergence of saddles, with the descents to their ends, by B3LYP-D4 in C-PCM water, in PySCF, 6 runs (22 atoms): 448 to 942 s each on 8 vCPUs (AMD EPYC, Intel Xeon).", "relaxation of the lowest candidates by B3LYP-D4 in C-PCM water, in PySCF, 5 runs (12 to 22 atoms): 286 to 508 s each on 8 vCPUs (AMD EPYC, Intel Xeon).", "vibrations by B3LYP-D4 in C-PCM water, in PySCF, 9 runs (12 to 22 atoms): 131 to 1,073 s each on 16 vCPUs (AMD EPYC, Intel Xeon).", "def2-TZVPD single points in PySCF, in four functionals in SMD water, and in ωB97M-V also in C-PCM and a vacuum, 15 runs (2 to 22 atoms): 11 to 1,331 s each on 4 vCPUs (AMD EPYC, Intel Xeon).", "relaxed scan of a bond by B3LYP-D4 in C-PCM water, in PySCF (22 atoms): 545 s on 8 vCPUs (Intel Xeon).", "relaxation of the lowest candidates by B3LYP-D4 in C-PCM water, in PySCF, 4 runs (2 to 10 atoms): 12 to 149 s each on 4 vCPUs (AMD EPYC, Intel Xeon).", "vibrations by B3LYP-D4 in C-PCM water, in PySCF, 4 runs (2 to 10 atoms): 7 to 75 s each on 4 vCPUs (AMD EPYC, Intel Xeon).", "search by a learned potential (OrbMol-v2) plus a model of solvation, 3 runs (2 to 9 atoms): 11 to 208 s each on 4 vCPUs (AMD EPYC)."]}